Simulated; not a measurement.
{"formula": "BaRh2In9", "space_group": "P6/mmm", "property": "optical response and colour of a metal", "method": {"name": "r²SCAN", "program": "dft", "known_error": "In our tests on 21 metals, its reflectance near 633 nm missed the measured one by 4 percentage points in the median, but by 19 to 28 in copper, TiN and AuAl₂, and in an earlier test by 38 in VN."}, "notes": ["The spectrum is that of independent particles, without local fields or spin–orbit coupling. The free electrons' damping isn't calculated, but taken as 0.1 eV. The transitions between bands are smeared by 0.1 eV, and their lifetimes, which would smooth peaks and dips, are left out.", "A reflectance is a flat surface's at normal incidence, and the colour is that of its mirror reflection in daylight. They and ε are means over polarisations. The film is free-standing and has that mean ε, and the sunlight is AM1.5G. The sphere is far smaller than the wavelength, and a value for a range is a mean over photon energy.", "The lowest plasmon is taken as the first energy at which ε₁ rises through zero with an ε₂ under 2, or under 5 if that zero is sharp. The strongest peak of energy loss can lie far higher. Over 8 eV ε₁ often grazes zero, so the plasmon can be many eV wide, and another zero could have counted. Its energy hasn't been tested against measurement."], "values": {"unscreened_plasma_energy_of_free_electrons_eV": 2.92, "least_unscreened_plasma_energy_over_polarisations_eV": 2.61, "polarisation_of_plasmon_and_onset": "along c", "lowest_plasmon_eV": 11.92, "interband_onset_eV": null, "reflectance_percent": {"450 nm": 60, "550 nm": 65, "633 nm": 64, "650 nm": 64}, "permittivity_at_633_nm": {"ε1": -7.4, "ε2": 29}, "interband_ε2": {"0.5 eV": 17, "0.75 eV": 27, "1 eV": 38, "1.25 eV": 58, "1.5 eV": 58, "2 eV": 29, "3 eV": 13, "5 eV": 6.3}, "plasmonic_quality_−ε1/ε2_at_633_nm": 0.25, "colour_CIELAB": {"L*": 84, "a*": -2, "b*": 4, "C*": 4}, "sunlight_absorbed_by_an_opaque_piece_percent": 36, "daylight_through_a_10_nm_film_percent": 17, "width_of_hyperbolic_range_eV": 0.0, "absorption_of_a_small_sphere_in_water_um2_per_um3": {"400 to 700 nm": 14, "700 to 1350 nm": 2.6}, "mean_interband_ε2_from_800_to_2500_nm": 42}, "structure": {"cell": {"a": 8.893, "c": 4.319}, "sites": [["Ba", "1a", 0, 0, 0], ["Rh", "2c", "1/3", "2/3", 0], ["In", "3f", 0.5, 0, 0], ["In", "6m", 0.2078, 0.4156, 0.5]], "relaxed_in": "r²SCAN", "starting_structure": "a calculated one from the Alexandria database"}, "ground_state": {"method": "r²SCAN", "program": "dft", "energy_above_hull_meV_per_atom": 1, "magnetic_order": "none"}, "notes_on_the_results": {"notes": ["The free electrons' plasma energy is 2.92 eV (2.6 across c and 3.5 along c). The plasmon is given for light polarised along c, where the crystal conducts best. That polarisation's ε₁ first rises through zero at 0.50 eV, but with an ε₂ of 18 that is too damped to count as a plasmon. The lowest zero that is sharp, or has little loss, is the plasmon at 11.92 eV.", "Up to 8 eV, the mean ε₂ of the transitions between bands has a local peak of 65 at 1.4 eV. For light polarised along c, the ε₂ of the transitions between bands is already over 1 at 0.3 eV, the lowest energy that is looked at, so no onset is given. A clear window, in which it stays under 1 just above the plasmon, is looked for only where the plasmon lies under 5 eV.", "At 633 nm, by axis, ε is −12 + 32i across c and 0.67 + 24i along c. Depending on the polarisation, it reflects 68% across c and 56% along c, a contrast of 12 points.", "The absorption of a small sphere of it in water has no strong, clear peak between 0.5 and 5 eV, but rises to 82 μm² per μm³ by 5 eV. The sphere's plasmon needs ε₁ near −3.5 and a small ε₂.", "From 0.34 eV to 0.50 eV, ε₁ is negative for one polarisation and positive for another, and that is the widest of several such stretches. But to count as hyperbolic it has to be larger in size than ε₂ in both, and no such range is 0.05 eV wide. Within that stretch it comes nearest at 0.43 eV, where ε is 21 + 27i across c and −17 + 19i along c."]}, "run_times": {"this_property": ["r²SCAN single point with independent-particle optics (12 atoms, 250 k-points, 178 bands, k·p interpolation between the k-points): 1.8 min on 4 vCPUs (AMD EPYC)."]}}